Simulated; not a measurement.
{"formula": "KTaP2O6(P2O7)", "space_group": "P2_12_12_1", "property": "point defect", "of": {"defect": "W on Ta's site"}, "method": {"name": "r²SCAN supercell at one k-point, searched from several starting structures in PBEsol, corrected for its size, and set against HSE06's band edges", "program": "VASP 6.6.1, with our DFT code for the band edges and the permittivity, and pydefect 0.10.1 for the correction"}, "notes": ["Charges from +1 to −3 were calculated, in a supercell of 152 atoms whose images lie 11.0 Å apart. There, at one mean-value k-point, away from Γ, VASP relaxed 22 defect structures with PBEsol, and then, with r²SCAN, the best at each charge that the defect held. A relaxation stops, often at its first step in the second functional, once it is predicted to gain under 4 meV more in the first or 8 meV in the second, and that gain is counted. One that runs out of steps may have up to 50 meV left. The size correction (after Kumagai and Oba) uses a static permittivity of 6.5 to 8.0 by axis.", "The band edges are HSE06's, by our DFT code, 5.4 eV apart. Aligned by the mean electrostatic potential, HSE06's valence-band top lies 0.82 eV below r²SCAN's, and its conduction-band bottom 0.31 eV above r²SCAN's, whose gap is 4.29 eV with the supercell's settings. These values leave out spin–orbit coupling, which narrows the ground state's gap by 0.11 eV. Unless it is said below, a deep level stays put while those edges move, so its depth changes by that edge's shift.", "Each charge's spin was chosen at a k-point that splits degenerate levels, and in PBEsol unless another came close there, so a higher one may be the true one. Only the nearest neighbours are listed, so longer bonds may be left out.", "The remaining notes are on the crystal's structure and ground state.", "In a wide-gap oxide of Ti, V, Nb, Ta, Mo or W, the gap in r²SCAN is typically 0 to 15% below the measured edge of absorption, by our tests.", "With spin–orbit coupling a gap in r²SCAN is usually too narrow, so it needn't be nearer the real one than the gap without."], "caution": "Some of these results are doubtful; see the notes after them.", "values": {"stable_charges": null, "transition_levels": null}, "structure": {"cell": {"a": 7.072, "b": 8.453, "c": 17.972}, "sites": [["K", "4a", 0.2402, 0.2006, 0.024], ["Ta", "4a", 0.2273, 0.7812, 0.7906], ["P", "4a", 0.0587, 0.7868, 0.073], ["P", "4a", 0.0803, 0.3921, 0.5729], ["P", "4a", 0.0992, 0.8418, 0.3207], ["P", "4a", 0.0984, 0.4005, 0.8344], ["O", "4a", 0.0083, 0.2688, 0.5119], ["O", "4a", 0.0052, 0.8328, 0.8542], ["O", "4a", 0.042, 0.557, 0.5543], ["O", "4a", 0.0523, 0.8414, 0.4], ["O", "4a", 0.0683, 0.3005, 0.2317], ["O", "4a", 0.0833, 0.8321, 0.7022], ["O", "4a", 0.0989, 0.399, 0.9158], ["O", "4a", 0.1168, 0.2394, 0.3828], ["O", "4a", 0.1346, 0.563, 0.7976], ["O", "4a", 0.15, 0.9361, 0.0919], ["O", "4a", 0.185, 0.9974, 0.2905], ["O", "4a", 0.1978, 0.6384, 0.0787], ["O", "4a", 0.2436, 0.7075, 0.2961]], "relaxed_in": "r²SCAN", "starting_structure": "a calculated one from the Materials Project"}, "ground_state": {"method": "r²SCAN", "program": "our DFT code", "energy_above_hull_meV_per_atom": 0, "magnetic_order": "none"}, "notes_on_the_results": {"notes": ["The defect's levels aren't settled, since at a charge of −3 a run didn't finish or didn't settle.", "The study goes on without counting those runs of the defect, so none of the numbers below is settled. That leaves no calculated state at a charge of −3, though one there may be stable. It may lie far lower, so any formation energy below may be far too high, and any charge beyond those that were calculated is a guess. As the Fermi level rises through the gap, the defect's charge goes from +1 to 0, then −1. (+1/0) lies 3.01 eV above the valence-band top and 2.42 eV below the conduction-band bottom. (0/−1) lies 4.20 eV above the valence-band top and 1.24 eV below the conduction-band bottom. A missing state could only deepen the donor level.", "At a charge of +1, it has 6 O at 1.86 to 1.94 Å, where Ta had 6 O at 1.92 to 2.00 Å. At a charge of 0, with one unpaired electron and 83% of the atoms' spin on one W, it has 6 O at 1.92 to 2.00 Å, where Ta had 6 O at 1.92 to 2.00 Å. At a charge of −1, with two unpaired electrons and 91% of the atoms' spin on one W, it has 6 O at 1.97 to 2.09 Å, where Ta had 6 O at 1.92 to 2.00 Å.", "Formation energy, not settled: 0.01 eV with the Fermi level in mid-gap (−2.71 eV at the valence-band top and −0.93 eV at the conduction-band bottom), under the conditions of growth that favour the defect most, with chemical potentials, counted from the elements at 0 K, of −2.17 eV for W and −6.26 eV for Ta, in equilibrium with solid P₂O₅ from the Materials Project, solid K₂P₄O₁₁ from our own calculations and solid WPO₅ from the Materials Project. Where the energy is below zero, the defect would form until it had moved the Fermi level.", "At a charge of 0 the defect can capture a hole from the valence-band top, which frees 3.01 eV. Its luminescence isn't settled, since its levels aren't, so these numbers are only for information. The atoms then move, by 2.2 amu^½ Å in mass-weighted distance, and give 1.00 eV to phonons, so the emission peaks at 2.01 eV. Of that relaxation, 0.31 eV is the correction for the cell's size, mostly for the ions' polarisation beyond it. The motion and its forces are only those within the cell. By the forces that set off that motion, the phonons' mean energy is 107 meV, and so the Huang–Rhys factor is 9.4. That makes the band 0.77 eV wide at half its height in the cold, and 0.78 eV at 300 K. The two states' parabolas cross 1.0 eV up, which is the classical barrier to capture without light. Any error in HSE06's gap passes into these energies.", "At a charge of −3 at least one starting structure didn't settle, or rearranged the whole cell, and is left out. Where W has a partly filled d or f shell, its levels are less sure, since r²SCAN misplaces such a shell.", "The remaining notes are on the crystal's structure and ground state.", "The ground state's band edges weren't searched for again with spin–orbit coupling, so its gap with that may be too wide."], "on_the_method": {"known_error": "Twenty donors' levels were 0.15 eV from measured ones on average, but the seven deeper than 0.1 eV were 0.4 off and the worst 1.4; formation energies were 0.5 eV off for Schottky and Frenkel pairs, nearly all in halides, and a like calculation of neutral oxygen vacancies was 0.8 eV off."}}, "run_times": {"this_property": ["Our DFT code, HSE06 single point with band energies (76 atoms, 9 k-points, bands at 1 k-point): 7.1 min on 32 vCPUs (AMD EPYC).", "Our DFT code, r²SCAN single point with band energies (76 atoms, 16 k-points, bands at 4 k-points): 94 s on 16 vCPUs (Intel Xeon).", "Our DFT code, r²SCAN DFPT Γ-point phonons, permittivity and Born charges with their ground state (76 atoms, 8 k-points, further k-points of its own for the field's response): 23 min on 16 vCPUs (Intel Xeon).", "pydefect, finite-size charge corrections, 22 runs: 2 to 3 s each on 4 vCPUs, summing to 49 s.", "Its runs, timed or not, include those on the perfect crystal, and any on an element, but not those behind its hull of competing phases."]}}